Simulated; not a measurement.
{"formula": "Ag2Sc2NpSe6", "space_group": "C2/m", "property": "band gap", "method": {"name": "HSE06, without phonons or spin–orbit coupling", "program": "dft", "known_error": "We have no test on such magnets, and in our tests on four magnetic dioxides of actinides HSE06 missed the measured gap by 0.3 eV on average."}, "notes": ["Whether the gap is direct is judged in the zone of the magnetic cell, which is twice as large as the crystal's primitive cell and folds its bands.", "Spin–orbit coupling, which is left out, splits a partly filled f shell, and may change this gap markedly.", "The remaining notes are on the crystal's structure and ground state.", "A partly filled 5f shell has several states in r²SCAN, and a calculation can end in one that is up to 0.1 eV per atom above the lowest, with another gap and another ranking of the magnetic orders.", "The ground state's moments on neptunium are the spins alone, without the orbital moments that spin–orbit coupling brings. The real moments on neptunium, and their order, may be quite different, or they may vanish.", "r²SCAN puts the filled 5f levels of neptunium too high and the empty ones too low, so the real gap may be much wider than r²SCAN's.", "r²SCAN+rVV10 can choose the wrong magnetic order, or give one to a crystal that really has none."], "structure": {"cell": {"a": 6.849, "b": 11.987, "c": 6.685, "beta": 102.45}, "sites": [["Ag", "4g", 0, 0.1229, 0], ["Sc", "4h", 0, 0.3325, 0.5], ["Np", "2c", 0, 0, 0.5], ["Se", "4i", 0.2995, 0, 0.2676], ["Se", "8j", 0.2218, 0.1739, 0.7327]], "relaxed_in": "r²SCAN+rVV10", "starting_structure": "a calculated one from the Alexandria database"}, "values": {"band_gap_eV": 1.77, "gap_type": "indirect", "least_direct_gap_eV": 1.81, "band_gap_with_spin_orbit_eV": null}, "ground_state": {"method": "r²SCAN+rVV10", "program": "dft", "energy_above_hull_meV_per_atom": 39, "band_gap_eV": 0.99, "band_gap_with_spin_orbit_eV": 0.94, "magnetic_order": "antiferromagnetic"}, "notes_on_the_results": {"notes": ["HSE06 with spin–orbit coupling isn't set up here for magnets. The change that the coupling makes in r²SCAN+rVV10 would leave a gap of 1.72 eV, but what it does to this partly filled shell there needn't hold in HSE06."]}, "run_times": {"this_property": ["HSE06 single point with band energies, 2 runs (22 atoms, 12 k-points, bands at 4 k-points, spin-polarised): 16 to 32 min each on 16 vCPUs (Intel Xeon).", "PBEsol+U single point, 2 runs (22 atoms, 9 k-points, spin-polarised): 46 s to 7.1 min each on 4 vCPUs (Intel Xeon).", "PBEsol+U search for the lowest filling of the orbitals (22 atoms, 9 k-points, spin-polarised, light settings): 14 min on 4 vCPUs (Intel Xeon).", "Together these used 14 vCPU-hours."]}}